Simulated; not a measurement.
{"formula": "ZnAs2", "space_group": "P2_1/c", "property": "the gap, split-off energies, and Rashba and valley splittings of an insulator", "method": {"name": "a study of the band edges with spin–orbit coupling, starting from the crystal as relaxed in r²SCAN", "program": "dft", "settings": {"functional": "r2SCAN"}, "run_in": "r²SCAN with spin–orbit coupling", "as_run": ["The DFT code calculated the crystal again in r²SCAN with spin–orbit coupling, self-consistently and with no atom moved."], "in_general": "The DFT code finds the band edges self-consistently with spin–orbit coupling, on the ground state's structure. A Rashba or other linear coefficient is half the slope at which the spins' branches part, from where time reversal joins them. In r²SCAN, split-off energies lie typically 5% under the measurements in Carrier and Wei (arXiv:cond-mat/0403409). One giant Rashba splitting matches Sakano's photoemission (arXiv:1205.3005). The gaps are too narrow. The DFT code gives the levels and spins. Our own scripts take their differences and slopes, and take the crystal field out of a split-off energy by Hopfield's model."}, "notes": ["The DFT code calculated the crystal again in r²SCAN with spin–orbit coupling, self-consistently and with no atom moved.", "The crystal has an inversion, which with time reversal keeps every level twofold, so no band's spins are split."], "structure": {"cell": {"a": 9.274, "b": 7.69, "c": 8.015, "beta": 102.48}, "sites": [["Zn", "4e", 0.0817, 0.2493, 0.3946], ["Zn", "4e", 0.3888, 0.6002, 0.2232], ["As", "4e", 0.067, 0.7442, 0.8924], ["As", "4e", 0.2377, 0.5127, 0.4329], ["As", "4e", 0.2434, 0.5082, 0.9364], ["As", "4e", 0.3852, 0.5759, 0.7194]], "relaxed_in": "r²SCAN", "starting_structure": "a measured one from the Crystallography Open Database"}, "values": {"band_gap_with_spin–orbit_coupling_in_r²SCAN_in_eV": 0.5, "split-off_energy_of_the_valence_edge_in_r²SCAN_in_eV": null, "spin_splitting_at_the_valence_edge_in_r²SCAN_in_meV": 0, "linear_coefficient_of_the_valence_edge's_spin_splitting_in_r²SCAN_in_eV_Å": 0, "share_of_Rashba's_pattern_in_the_valence_edge's_spins_in_r²SCAN_in_%": 0, "share_of_the_valence_edge's_spins_on_one_axis_in_r²SCAN_in_%": null, "overall_share_of_the_valence_edge's_spins_on_one_axis_in_r²SCAN_in_%": null, "split-off_energy_of_the_conduction_edge_in_r²SCAN_in_eV": null, "spin_splitting_at_the_conduction_edge_in_r²SCAN_in_meV": 0, "linear_coefficient_of_the_conduction_edge's_spin_splitting_in_r²SCAN_in_eV_Å": 0, "share_of_Rashba's_pattern_in_the_conduction_edge's_spins_in_r²SCAN_in_%": 0, "share_of_the_conduction_edge's_spins_on_one_axis_in_r²SCAN_in_%": null, "overall_share_of_the_conduction_edge's_spins_on_one_axis_in_r²SCAN_in_%": null, "valley_splitting_of_the_valence_edge_in_r²SCAN_in_meV": 0}, "notes_on_the_results": {"notes": ["Band gap with the coupling: 0.50 eV, direct, at Γ, against 0.52 eV without it.", "Without the coupling, neither edge is a threefold level that lies clear of the other bands, so no split-off energy is given."]}, "run_times": {"this_calculation": ["r²SCAN+SOC single point with band energies (24 atoms, 30 k-points, with a search for the band edges over many further k-points): 73 s on 16 vCPUs (Intel Xeon)."]}}